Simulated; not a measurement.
{"formula": "KAgO2", "space_group": "Pmmm", "property": "relaxed structure and formation energy", "method": {"name": "r²SCAN", "program": "dft", "known_error": "On oxides and halides in our tests, it missed measured formation enthalpies by 0.07 eV per atom and volumes by 1% on average. Its competing phases and elements may have used any of our builds. Put on one zero, their energies agreed within 0.13 meV per atom in nine of ten, but about one magnetic run in fifty ended in another state."}, "notes": ["A learned potential took the relaxation's first steps, and DFT finished it. No distortion of lower symmetry was looked for, except any that an order of spins or orbitals brings, so the crystal may be unstable against one.", "The hull is built from a list of measured and predicted phases of these elements, in the same method. Most of those were relaxed by a learned potential and then loosely by DFT, which in a few left the potential's cell as it was.", "In our tests the cohesive energies of 22 transition metals missed by 0.4 eV per atom on average, and a compound carries its elements' errors in proportion.", "The formation energy is relative to bcc K, fcc Ag and O₂ molecules.", "The relaxed crystal is itself among the listed phases, one from the Materials Project.", "In our tests on oxides and fluorides of Cu or Ag that is beyond divalent, the gap in r²SCAN was typically 45 to 65% narrower than HSE06's, which may itself be too wide."], "caution": "Some of these results are doubtful; see the notes after them.", "structure": {"cell": {"a": 2.984, "b": 3.575, "c": 5.868}, "sites": [["K", "1a", 0, 0, 0], ["Ag", "1g", 0, 0.5, 0.5], ["O", "2t", 0.5, 0.5, 0.271]], "relaxed_in": "r²SCAN", "before_relaxation": {"source": "a calculated one from the Materials Project", "space_group": "Pmmm", "cell": {"a": 3.046, "b": 3.729, "c": 5.931}, "sites": [["K", "1a", 0, 0, 0], ["Ag", "1g", 0, 0.5, 0.5], ["O", "2t", 0.5, 0.5, 0.2696]]}}, "values": {"formation_energy_eV_per_atom": -0.784, "energy_above_hull_meV_per_atom": 0, "cohesive_energy_eV_per_atom": 3.13, "band_gap_eV": 0.98, "gap_is_direct": false, "least_direct_gap_eV": 1.43, "density_g_per_cm3": 4.75, "volume_Å3_per_atom": 15.65, "magnetic_order": "none", "dimensions_of_bonding": 3, "is_polar": false, "nearest_neighbours_Å": {"Ag–O": 2.01, "K–O": 2.82}, "neighbours": {"K": "8 O at 2.82 Å [KO₈ cube]", "Ag": "4 O at 2.01 Å [AgO₄ square, angles 84 to 96°]", "O": "2 Ag at 2.01 Å (96° apart) and 4 K at 2.82 Å"}, "shortest_distances_of_other_pairs_Å": {"K–K": 2.98, "Ag–Ag": 2.98, "K–Ag": 3.44}, "lowest_mixture_of_other_formulas": [{"formula": "K4Ag3O6", "space_group": "C2/m", "share_of_atoms": 0.542, "formation_energy_eV_per_atom": -0.87, "structure_is_by_analogy": true}, {"formula": "KAg3O4", "space_group": "Pmmm", "share_of_atoms": 0.333, "formation_energy_eV_per_atom": -0.476, "structure_is_from": "our own calculations"}, {"formula": "KO2", "space_group": "P2_1/c", "share_of_atoms": 0.125, "formation_energy_eV_per_atom": -0.941, "structure_is_from": "the Materials Project"}], "energy_above_that_mixture_meV_per_atom": -37}, "notes_on_the_results": {"notes": ["Through its 4 O, Ag shares edges with 2 Ag. That count leaves out K.", "Another structure of this formula, one built by analogy with a form of KAgBr₂, in space group P2_1/c, lies 2 meV per atom below the crystal, which counts as a tie, and its volume is about 3% larger.", "No lower state came from starting with parallel or opposed spins.", "The band gap is indirect, from the zone-boundary point k = (0.5, 0, 0.5) to a point near k = (0.28, 0.02, 0.5). The least direct gap lies at a point near k = (0.37, 0, 0.5). Here k is in the reciprocal axes of the conventional cell."]}, "run_times": {"relaxation_and_ground_state": ["The learned potential PET-MAD, first guess at the structure, which DFT may not use (4 atoms): 10 s on 4 vCPUs (AMD EPYC).", "r²SCAN single point, 5 runs: from 4 s (4 atoms, 108 k-points, light settings) to 8 s (4 atoms, 600 k-points) on 4 vCPUs (Intel Xeon), summing to 33 s.", "r²SCAN relaxation (4 atoms, 144 k-points, 6 steps): 10 s on 4 vCPUs (Intel Xeon).", "r²SCAN single point with band energies, 3 runs (4 atoms, 144 k-points): from 6 s (bands at 37 k-points) to 7 s (bands at 34 k-points) on 4 vCPUs (Intel Xeon), summing to 20 s.", "Together these used 4.9 vCPU-minutes."]}}